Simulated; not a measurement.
{"formula": "Sc8PTe4Se3", "space_group": "R-3m", "property": "relaxed structure and formation energy", "method": {"name": "r²SCAN", "program": "dft", "known_error": "On compounds other than oxides and halides in our tests, it missed measured formation enthalpies by 0.06 eV per atom and volumes by 1.6% on average. Its competing phases and elements may have used any of our builds. Put on one zero, their energies agreed within 0.13 meV per atom in nine of ten, but about one magnetic run in fifty ended in another state."}, "notes": ["A learned potential took the relaxation's first steps, and DFT finished it. No distortion of lower symmetry was looked for, except any that an order of spins or orbitals brings, so the crystal may be unstable against one.", "The values with spin–orbit coupling rest on a further run, with no atom moved. All the others leave it out.", "The hull is built from a list of measured and predicted phases of these elements, in the same method. Most of those were relaxed by a learned potential and then loosely by DFT, which in a few left the potential's cell as it was.", "In our tests the cohesive energies of 22 transition metals missed by 0.4 eV per atom on average, and a compound carries its elements' errors in proportion.", "The states at the Fermi level are averaged over about 0.1 eV.", "A label such as Sc1 counts that element's sites, in the structure's order.", "Our list of phases has no other structure of this formula, so none was compared."], "structure": {"cell": {"a": 7.941, "c": 19.911}, "sites": [["Sc", "6c", 0, 0, 0.2619], ["Sc", "18h", 0.1573, 0.8427, 0.0692], ["P", "3a", 0, 0, 0], ["Te", "3b", 0, 0, 0.5], ["Te", "9d", 0.5, 0, 0.5], ["Se", "9e", 0.5, 0, 0]], "relaxed_in": "r²SCAN", "before_relaxation": {"source": "a calculated one from the Alexandria database", "space_group": "R-3m", "cell": {"a": 7.953, "c": 19.926}, "sites": [["Sc", "6c", 0, 0, 0.262], ["Sc", "18h", 0.1576, 0.8424, 0.0693], ["P", "3a", 0, 0, 0], ["Te", "3b", 0, 0, 0.5], ["Te", "9d", 0.5, 0, 0.5], ["Se", "9e", 0.5, 0, 0]]}}, "values": {"formation_energy_eV_per_atom": -1.576, "energy_above_hull_meV_per_atom": 36, "cohesive_energy_eV_per_atom": 4.84, "band_gap_eV": 0.0, "states_at_fermi_level_per_eV_per_atom": 0.51, "unenhanced_sommerfeld_coefficient_mJ_per_K2_per_mol_of_atoms": 1.2, "density_g_per_cm3": 5.21, "volume_Å3_per_atom": 22.65, "magnetic_order": "none", "formation_energy_with_spin_orbit_eV_per_atom": -1.571, "band_gap_with_spin_orbit_eV": 0.0, "states_at_fermi_level_with_spin_orbit_per_eV_per_atom": 0.51, "dimensions_of_bonding": 3, "is_polar": false, "nearest_neighbours_Å": {"Sc–P": 2.57, "Sc–Se": 2.7, "Sc–Te": 2.96}, "neighbours": {"Sc1": "3 Se at 2.70 Å and 3 Te at 2.98 Å [ScSe₃Te₃ octahedron, angles 84 to 95°]", "Sc2": "1 P at 2.57 Å, 2 Se at 2.73 Å, 3 Te (2 at 2.96 and 1 at 3.10 Å) and 2 Sc at 3.50 Å [ScPSe₂Te₃ octahedron, angles 82 to 97°]", "P": "6 Sc at 2.57 Å", "Te1": "6 Sc at 3.10 Å", "Te2": "6 Sc (4 at 2.96 and 2 at 2.98 Å)", "Se": "6 Sc (2 at 2.70 and 4 at 2.73 Å)"}, "lowest_mixture_of_other_formulas": [{"formula": "Sc2TeSe", "space_group": "P6_3/mmc", "share_of_atoms": 0.75, "formation_energy_eV_per_atom": -1.611, "structure_is_by_analogy": true}, {"formula": "Sc2PTe", "space_group": "P6_3/mmc", "share_of_atoms": 0.25, "formation_energy_eV_per_atom": -1.615, "structure_is_by_analogy": true}], "energy_above_that_mixture_meV_per_atom": 36}, "notes_on_the_results": {"notes": ["Through its 3 Te and 3 Se, Sc1 shares edges with 12 Sc, and corners with 6 Sc (Sc–Se/Te–Sc 180°). Through its 1 P, 3 Te and 2 Se, Sc2 shares edges with 12 Sc, and corners with 6 Sc (Sc–P/Se/Te–Sc 180°).", "The formation energy is relative to hcp Sc (ferromagnetic in r²SCAN, unlike the real metal; the moments lower that metal by about 40 meV per Sc atom), black P (measured enthalpies usually start from red P or else from white P, which lies higher), trigonal Te and trigonal Se.", "No lower state came from starting with parallel or opposed spins."]}, "run_times": {"relaxation_and_ground_state": ["The learned potential PET-MAD, first guess at the structure, which DFT may not use (16 atoms): 15 s on 4 vCPUs (AMD EPYC).", "r²SCAN single point, 8 runs (16 atoms): from 16 s to 42 s (both of those: 98 k-points, spin-polarised, light settings) on 4 vCPUs, summing to 3.6 min.", "r²SCAN single point, 3 runs: from 9 s (32 atoms, 49 k-points, spin-polarised, light settings) to 14 s (16 atoms, 700 k-points) on 16 vCPUs (AMD EPYC), summing to 35 s.", "r²SCAN relaxation (16 atoms, 5×5×5 k-mesh, 5 steps): 17 s on 16 vCPUs (Intel Xeon).", "r²SCAN single point with band energies (16 atoms, 5×5×5 k-mesh, bands at 90 k-points): 11 s on 16 vCPUs (AMD EPYC).", "r²SCAN single point with density of states (16 atoms, 4×4×4 k-mesh, 8×8×8 k-mesh for the density of states): 9 s on 16 vCPUs (AMD EPYC).", "r²SCAN+SOC single point with density of states (16 atoms, 4×4×4 k-mesh, 8×8×8 k-mesh for the density of states): 77 s on 16 vCPUs (Intel Xeon).", "Together these used 55 vCPU-minutes."]}}